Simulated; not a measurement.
{"formula": "DyCu4In", "space_group": "F-43m", "property": "optical response and colour of a metal", "method": {"name": "r²SCAN", "program": "our DFT code", "known_error": "In our tests on 21 metals, its reflectance near 633 nm missed the measured one by 4 percentage points in the median, but by 19 to 28 in copper, TiN and AuAl₂, and in an earlier test by 38 in VN."}, "notes": ["The spectrum is that of independent particles, without local fields or spin–orbit coupling. The free electrons' damping isn't calculated, but taken as 0.1 eV. The transitions between bands are smeared by 0.1 eV, and their lifetimes, which would smooth peaks and dips, are left out.", "A reflectance is a flat surface's at normal incidence, and the colour is that of its mirror reflection in daylight. They and ε are means over polarisations. The film is free-standing and has that mean ε, and the sunlight is AM1.5G. The sphere is far smaller than the wavelength, and a value for a range is a mean over photon energy.", "r²SCAN puts the filled d bands of Cu too high, so any transitions from them begin too low, in a true metal by some tenths of an eV. The 4f electrons of Dy are held in the core, so every transition from or to them is missing.", "The remaining notes are on the crystal's structure and ground state.", "Dy is calculated as trivalent, with its 4f electrons held in the core, so their moment and levels are left out. Its PAW file is pslibrary's, regenerated with an added f projector that was set by agreement with VASP."], "caution": "Some of these results are doubtful; see the notes after them.", "structure": {"cell": {"a": 7.162}, "sites": [["Dy", "4a", 0, 0, 0], ["Cu", "16e", 0.6246, 0.6246, 0.6246], ["In", "4c", 0.25, 0.25, 0.25]], "relaxed_in": "r²SCAN", "starting_structure": "a calculated one from the Materials Project"}, "values": {"unscreened_plasma_energy_of_free_electrons_eV": null, "lowest_plasmon_eV": null, "interband_onset_eV": 0.64, "reflectance_percent": {"450 nm": 62, "550 nm": 70, "633 nm": 73, "650 nm": 73}, "permittivity_at_633_nm": {"ε1": -20, "ε2": 39}, "interband_ε2": {"0.5 eV": 0.05, "0.75 eV": 4.5, "1 eV": 35, "1.25 eV": 54, "1.5 eV": 91, "2 eV": 36, "3 eV": 13, "5 eV": 7.7}, "plasmonic_quality_−ε1/ε2_at_633_nm": 0.51, "colour_CIELAB": {"L*": 87, "a*": 0, "b*": 6, "C*": 6}, "sunlight_absorbed_by_an_opaque_piece_percent": 33, "daylight_through_a_10_nm_film_percent": 14, "absorption_of_a_small_sphere_in_water_um2_per_um3": {"400 to 700 nm": 12, "700 to 1350 nm": 1.5}, "mean_interband_ε2_from_800_to_2500_nm": 38}, "ground_state": {"method": "r²SCAN", "program": "our DFT code", "energy_above_hull_meV_per_atom": 0, "magnetic_order_without_4f_moments": "none"}, "notes_on_the_results": {"notes": ["In this method it is a semimetal, whose few free carriers depend on how the Fermi level is smeared. Their plasma energy comes out about 1.2 eV, which is too rough to count as a value, and the plasmon gets none either.", "Up to 8 eV, the mean ε₂ of the transitions between bands has a local peak of 97 at 1.4 eV. It first reaches 1 at 0.64 eV.", "The absorption of a small sphere of it in water has no strong, clear peak between 0.5 and 5 eV, but rises to 68 μm² per μm³ by 5 eV. The sphere's plasmon needs ε₁ near −3.5 and a small ε₂."]}, "run_times": {"this_property": ["Our DFT code, r²SCAN single point with independent-particle optics (6 atoms, 9×9×9 k-mesh, 34 empty bands): 4.5 min on 4 vCPUs (AMD EPYC)."]}}